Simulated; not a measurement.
{"molecule": "ZnEt(OSiH3)", "what": "The cross section and rate for the ionisation of ethyl(siloxo)zinc by electrons, with its polarisability, in the gas", "formula": "C2H8OSiZn", "ligands": {"Et": "ethyl", "OSiH3": "siloxo"}, "about": "Each species is calculated as one molecule in vacuum, in its lowest form found. Molecules are chosen to fill series, and some have never been made.", "series": ["The ions of Zn(OSiH3)X, in the gas", "The ions of ZnEtX, in the gas"], "method": {"structure": "The lowest form found of the neutral, a singlet, from starts that the learned potential OrbMol-v2 proposed. It was relaxed in ωB97X-D3(BJ), in PySCF.", "cross_section": "The binary-encounter-Bethe (BEB) model of Kim and Rudd (Phys. Rev. A 50, 3954), a formula with no fitted constant, on the binding and kinetic energies of Hartree–Fock orbitals from PySCF 2.15.1. Those are in def2-TZVP. The level with the largest share (94%) of the orbital that ωB97X-D3(BJ)'s ion lacks is moved to ωB97M-V's vertical ionisation energy, as is any that lies above that, and the others keep Hartree–Fock's energies, which are often too deep. The rates depend strongly on those levels, so they're rougher than the peak. It's the total over all the ions that a collision gives, but leaves out excitation followed by autoionisation. Orbitals of like energies are listed together. Atoms beyond Ne have that basis uncontracted, and SBKJC core potentials, after Huo and Kim (Chem. Phys. Lett. 319, 576). Ionisation from those cores is left out.", "on_G₀W₀'s_levels": "The same sum, on ωB97X-D3(BJ)'s orbitals in that basis, with their binding energies from PySCF's G₀W₀ (density-fitted, by analytic continuation), and with no level moved. Each estimates a band of the photoelectron spectrum, without spin–orbit coupling, though beyond about 20 eV a real band often breaks up into satellites. Levels that DFT puts deeper than 40 eV only keep DFT's energies, and are marked so. A level's make-up is Löwdin's, in the free atoms' orbitals.", "dipole_and_polarisability": "ωB97M-V without its VV10 term, in PySCF, with all electrons in x2c-TZVPPall and diffuse functions. The polarisability is the electronic part alone, from the dipole in small static fields."}, "checks_against_measurements": ["On 13 measured peak cross sections of main-group molecules (etchants, CO2 and halides of Si, Ga, Ge and Sn), BEB on Hartree–Fock's levels is off by a mean of 1.54 Å² (20.6%), and it misses the limits that were set beforehand (20% in values, 50% in their differences, and 85% of those with the right sign). Its mean signed error is -9.8%, and its largest is 3.71 Å². Its differences between related molecules are 38% off, and 10 of the 11 that are clearly not zero have the right sign. On those 13, BEB on G₀W₀'s levels is off by 22.7%, and misses the limits too. On 7 more (alcohols, oxides of nitrogen and C2H2), which are too few to judge, the two are off by 12.5% and 20.6%, or 16.1% and 19.5% with a rough value for SiMe4.", "The rates, and the cross sections away from the peak, aren't checked.", "On 240 measured photoelectron bands up to 20 eV, of 50 small closed-shell molecules with no metal (matched in order), G₀W₀ is off by a mean of 0.24 eV (1.6%) and at most 1.0 eV, which passes the limit of 3% that was set beforehand. On 58 measured first bands of closed shells, many with heavy atoms, G₀W₀ is off by a mean of 0.15 eV (1.3%) and at most 0.5 eV, which passes the limit of 3% that was set beforehand. Radicals' aren't checked.", "On 16 measured polarisabilities (of hydrides, halides, three metallocenes and OsO4), ωB97M-V is off by a mean of 0.31 Å³ (3.6%), which passes the limit of 6% that was set beforehand, as do its trends. It had no case like this one, so this counts as unchecked."], "vertical_ionisation_energy_eV": {"ωB97M-V": 10.19, "PBE0-D3(BJ)": 9.7, "r²SCAN-D4": 9.43, "B2GP-PLYP-D3(BJ)": 10.2, "CCSD(T)": 10.26}, "Hartree–Fock_orbitals_[binding_eV,kinetic_eV,electrons]": [[10.6, 31.8, 2, "moved to the ionisation energy"], [11.6, 34.1, 4], [13.3, 29.4, 2], [13.8, 36.8, 2], [14.1, 40.7, 4], [15.0, 55.1, 2], [15.6, 28.9, 2], [16.2, 26.3, 2], [18.6, 53.1, 2], [21.4, 184.3, 2], [21.9, 296.9, 8], [22.9, 96.1, 2], [27.5, 36.0, 2], [34.5, 73.6, 2], [106.3, 151.2, 6], [158.6, 79.2, 2], [305.3, 436.0, 4], [558.2, 794.4, 2]], "BEB_cross_section_Å²": {"12 eV": 0.296, "15 eV": 1.48, "20 eV": 4.37, "30 eV": 8.63, "50 eV": 12.2, "70 eV": 13.2, "100 eV": 13.0, "200 eV": 10.7, "500 eV": 6.63, "1000 eV": 4.14}, "its_peak": {"eV": 79, "Å²": 13.2}, "BEB_rate_coefficient_for_Maxwellian_electrons_m³_per_s": {"kT = 2 eV": {"value": 2.3e-16, "with_the_methods'_highest_and_lowest_ionisation_energies": [2.2e-16, 2.9e-16]}, "kT = 3 eV": {"value": 2.1e-15, "with_the_methods'_highest_and_lowest_ionisation_energies": [2.1e-15, 2.4e-15]}, "kT = 5 eV": {"value": 1.5e-14, "with_the_methods'_highest_and_lowest_ionisation_energies": [1.5e-14, 1.7e-14]}, "kT = 10 eV": {"value": 8.5e-14, "with_the_methods'_highest_and_lowest_ionisation_energies": [8.5e-14, 8.9e-14]}}, "on_G₀W₀'s_levels": {"G₀W₀_levels_[binding_eV,kinetic_eV,electrons,make-up]": [[10.4, 35.9, 2, "51% C 2p"], [10.7, 45.5, 2, "50% O 2p, 38% H 1s"], [11.0, 40.7, 2, "36% H 1s, 33% O 2p"], [12.7, 33.8, 2, "47% C 2p, 46% H 1s"], [12.9, 44.5, 2, "34% O 2p, 25% H 1s"], [13.0, 38.5, 2, "40% O 2p, 26% Si 3p"], [13.2, 33.8, 2, "65% C 2p"], [13.8, 80.1, 2, "50% O 2p"], [14.7, 37.1, 2, "63% C 2p, 27% H 1s"], [15.3, 37.0, 2, "61% C 2p, 30% H 1s"], [16.6, 144.5, 2, "43% Zn 3d, 25% H 1s"], [17.4, 291.7, 8, "96% Zn 3d"], [18.2, 111.2, 2, "32% Zn 3d, 27% O 2p"], [20.4, 45.0, 2, "38% C 2s, 34% H 1s"], [24.1, 36.1, 2, "61% C 2s, 29% H 1s"], [29.2, 74.0, 2, "79% O 2s"], [90.8, 150.5, 6, "100% Zn 3p", "DFT's"], [138.0, 78.8, 2, "99% Zn 3s", "DFT's"], [279.6, 435.6, 4, "99% C 1s", "DFT's"], [522.1, 793.9, 2, "100% O 1s", "DFT's"]], "BEB_cross_section_Å²": {"12 eV": 0.397, "15 eV": 1.87, "20 eV": 5.01, "30 eV": 9.55, "50 eV": 13.4, "70 eV": 14.4, "100 eV": 14.2, "200 eV": 11.8, "500 eV": 7.38, "1000 eV": 4.63}, "its_peak": {"eV": 80, "Å²": 14.4}, "BEB_rate_coefficient_for_Maxwellian_electrons_m³_per_s": {"kT = 2 eV": 2.7e-16, "kT = 3 eV": 2.5e-15, "kT = 5 eV": 1.8e-14, "kT = 10 eV": 9.5e-14}, "agreement": "Its first level, at 10.37 eV, is 2% above ωB97M-V's vertical ionisation energy. Its peak is 9% above that on Hartree–Fock's levels, and its rate at kT = 3 eV is 19% above theirs."}, "in_ωB97M-V": {"dipole_moment_D": 2.58, "mean_polarisability_Å³": 11.9}, "atoms_in_ωB97X-D3(BJ)_Å": "Zn 0.000 0.000 0.000; C 1.443 1.633 -1.959; C 1.297 1.359 -0.454; H 2.195 2.417 -2.156; H 1.761 0.735 -2.513; H 0.497 1.973 -2.410; H 1.015 2.284 0.077; H 2.268 1.054 -0.026; Si -1.562 -2.490 1.322; O -1.229 -1.220 0.374; H -1.152 -3.771 0.678; H -3.024 -2.562 1.598; H -0.851 -2.405 2.634", "run_times": ["ωB97X-D3(BJ) relaxations of a neutral species, with its vibrations, and its single points in four functionals and with spin–orbit coupling, and its ions at that structure, its Hartree–Fock orbitals and its dipole in small fields, in PySCF (13 atoms): 1,036 s on 4 vCPUs (AMD EPYC).", "ωB97X-D3(BJ) single points of a neutral and its cation, with the neutral's Hartree–Fock orbitals and G0W0 levels, in PySCF (13 atoms): 68 s on 4 vCPUs (AMD EPYC)."]}